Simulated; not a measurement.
{"formula": "VFeRhIr", "space_group": "I-4m2", "property": "optical response and colour of a metal", "method": {"name": "r²SCAN", "program": "dft", "known_error": "In our tests on 21 metals, its reflectance near 633 nm missed the measured one by 4 percentage points in the median, but by 19 to 28 in copper, TiN and AuAl₂, and in an earlier test by 38 in VN."}, "notes": ["The spectrum is that of independent particles, without local fields or spin–orbit coupling. The free electrons' damping isn't calculated, but taken as 0.1 eV. The transitions between bands are smeared by 0.1 eV, and their lifetimes, which would smooth peaks and dips, are left out.", "A reflectance is a flat surface's at normal incidence, and the colour is that of its mirror reflection in daylight. They and ε are means over polarisations. The film is free-standing and has that mean ε, and the sunlight is AM1.5G. The sphere is far smaller than the wavelength, and a value for a range is a mean over photon energy.", "These are the figures of the magnetic order that is given, and can change much with that order. The plasma energy and colour can be far off if the moments are false.", "The lowest plasmon is taken as the first energy at which ε₁ rises through zero with an ε₂ under 2, or under 5 if that zero is sharp.", "The remaining notes are on the crystal's structure and ground state.", "r²SCAN puts the magnetic metals Cr, Fe and Co too low in energy beside many of their compounds, so one that has been made can seem unstable, most of all where that element is among its competing phases.", "r²SCAN can give a metal moments that are too large, or that the real one lacks, and can choose the wrong order."], "structure": {"cell": {"a": 3.886, "c": 7.083}, "sites": [["V", "2a", 0, 0, 0], ["Fe", "2b", 0, 0, 0.5], ["Rh", "2c", 0, 0.5, 0.25], ["Ir", "2d", 0, 0.5, 0.75]], "relaxed_in": "r²SCAN", "starting_structure": "a calculated one from the Alexandria database"}, "values": {"unscreened_plasma_energy_of_free_electrons_eV": 4.77, "least_unscreened_plasma_energy_over_polarisations_eV": 4.69, "polarisation_of_plasmon_and_onset": "none, as they are those of the mean ε", "lowest_plasmon_eV": null, "interband_onset_eV": null, "reflectance_percent": {"450 nm": 67, "550 nm": 65, "633 nm": 63, "650 nm": 63}, "permittivity_at_633_nm": {"ε1": 3.3, "ε2": 40}, "interband_ε2": {"0.5 eV": 48, "0.75 eV": 53, "1 eV": 48, "1.25 eV": 42, "1.5 eV": 48, "2 eV": 40, "3 eV": 26, "5 eV": 8.5}, "colour_CIELAB": {"L*": 84, "a*": -1, "b*": -2, "C*": 2}, "sunlight_absorbed_by_an_opaque_piece_percent": 34, "daylight_through_a_10_nm_film_percent": 9, "width_of_hyperbolic_range_eV": 0.0, "absorption_of_a_small_sphere_in_water_um2_per_um3": {"400 to 700 nm": 7.5, "700 to 1350 nm": 2.9}, "mean_interband_ε2_from_800_to_2500_nm": 47}, "ground_state": {"method": "r²SCAN", "program": "dft", "energy_above_hull_meV_per_atom": 47, "magnetic_order": "antiferromagnetic"}, "notes_on_the_results": {"notes": ["The free electrons' plasma energy is 4.77 eV (4.7 across c and 4.9 along c). The mean ε₁ first rises through zero at 0.69 eV, but with an ε₂ of 55 that is too damped to count as a plasmon. The mean ε has no plasmon up to 24 eV.", "The mean ε₂ of the transitions between bands is already over 1 at 0.3 eV, the lowest energy that is looked at, so no onset is given.", "The absorption of a small sphere of it in water has no strong, clear peak between 0.5 and 5 eV, but rises to 53 μm² per μm³ by 5 eV. The sphere's plasmon needs ε₁ near −3.5 and a small ε₂.", "From 0.68 eV to 1.13 eV, ε₁ is negative for one polarisation and positive for another. But to count as hyperbolic it has to be larger in size than ε₂ in both, and no such range is 0.05 eV wide. Within that stretch it comes nearest at 0.88 eV, where ε is 14 + 54i across c and −18 + 69i along c."]}, "run_times": {"this_property": ["r²SCAN single point with independent-particle optics (8 atoms, 810 k-points, 405-point k-mesh for the optics, 139 bands, k·p interpolation between the k-points, spin-polarised): 4.2 min on 4 vCPUs (AMD EPYC)."]}}